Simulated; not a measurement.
{"formula": "Sr2Au5Ge", "space_group": "I4mm", "property": "electric field gradients and quadrupole couplings", "method": {"name": "r²SCAN", "program": "dft", "known_error": "These runs use's own PAW data, which differ from the ground state's."}, "notes": ["The gradients are for atoms at rest. Vzz is the tensor's principal value of largest size. A coupling is the size of eQVzz/h, for the isotope's tabulated quadrupole moment Q (Stone, IAEA, INDC(NDS)-0833, 2021). A site's number counts its element's sites in the structure's order.", "Spin–orbit coupling is left out, which can move the gradients at and beside Au. In our tests it moved some heavy elements' by next to nothing, and Bi's in Bi₂Se₃ by over half."], "caution": "Some of these results are doubtful; see the notes after them.", "structure": {"cell": {"a": 6.473, "c": 9.712}, "sites": [["Sr", "4b", 0, 0.5, 0], ["Au", "2a", 0, 0, 0.0831], ["Au", "8c", 0.2352, 0.2352, 0.2551], ["Ge", "2a", 0, 0, 0.8307]], "relaxed_in": "r²SCAN", "starting_structure": "a calculated one from the Alexandria database"}, "values": {"sites": {"Sr": {"Vzz_1e21_V_per_m2": 6.42, "asymmetry": 0.36, "isotope": "87Sr", "quadrupole_coupling_size_MHz": 47.4, "highest_NQR_line_MHz": 7.81}, "Au1": {"Vzz_1e21_V_per_m2": -12.0, "asymmetry": 0.0, "Vzz_axis": "along c (towards a neighbouring Ge)", "isotope": "197Au", "quadrupole_coupling_size_MHz": 159, "highest_NQR_line_MHz": 79.6}, "Au2": {"Vzz_1e21_V_per_m2": -30.7, "asymmetry": 0.64, "Vzz_axis": "towards a neighbouring Ge", "isotope": "197Au", "quadrupole_coupling_size_MHz": 406, "highest_NQR_line_MHz": 216}, "Ge": {"Vzz_1e21_V_per_m2": 1.63, "asymmetry": 0.0, "isotope": "73Ge", "quadrupole_coupling_size_MHz": 7.72, "highest_NQR_line_MHz": 1.29}}}, "ground_state": {"method": "r²SCAN", "program": "dft", "energy_above_hull_meV_per_atom": 99, "magnetic_order": "none"}, "notes_on_the_results": {"notes": ["By Löwdin's projections in the DFT code, Au1's d orbitals hold 9.63 electrons, and dxy + dx²−y² − (dxz + dyz)/2 − dz² is +0.06, with z along the axis of Vzz; Au2's d orbitals hold 9.71 electrons, and dxy + dx²−y² − (dxz + dyz)/2 − dz² is +0.08, with z along the axis of Vzz. These counts move charge from anions to cations, so they compare only between sites with like neighbours, and to about 0.03 electron. A positive imbalance makes Vzz more positive, but uneven p orbitals, which aren't counted, often outweigh it.", "The gradient at Au1 and Au2 is less sure than the known error says. Those of linear gold(I) were 11 to 38% too small, and those of square-planar gold(III) up to 1.9 mm/s off, most of all where the measured one is near zero.", "At Sr and Ge, a coarser mesh of k-points may change the gradient by up to a quarter, or by 0.04 × 10²¹ V/m² where it is small."]}, "run_times": {"this_property": ["r²SCAN single point with electric field gradients (8 atoms, 2,025 k-points): 83 s on 4 vCPUs (Intel Xeon).", "r²SCAN single point with electric field gradients on a coarser k-mesh as a check (8 atoms, 10×10×10 k-mesh): 1.7 min on 4 vCPUs (Intel Xeon).", "r²SCAN single point (8 atoms, 432 k-points): 50 s on 4 vCPUs (Intel Xeon).", "Together these used 16 vCPU-minutes."]}}